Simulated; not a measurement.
{"formula": "CdZnSe2", "space_group": "I-42d", "property": "point defect", "of": {"defect": "Zn on Cd's site"}, "method": {"name": "HSE06 supercell at one k-point, with the atoms held where r²SCAN+rVV10 left them after a search in PBEsol, and corrected for its size", "program": "VASP 6.6.1, with our DFT code for the band gap and the permittivities, and pydefect 0.10.1 for the correction", "known_error": "This sort of defect wasn't checked systematically, but donors' levels deeper than 0.1 eV were 0.3 eV from measured ones on average, and anion vacancies' 0.5 eV."}, "notes": ["Charges from +2 to −2 were calculated, in a supercell of 48 atoms whose images lie 11.0 Å apart. There, at one mean-value k-point, away from Γ, VASP relaxed 16 defect structures with PBEsol, and then, with r²SCAN+rVV10, the best at each charge that the defect held. A relaxation stops, often at its first step in the second functional, once it is predicted to gain under 4 meV more in the first or 8 meV in the second, and that gain is counted. One that runs out of steps may have up to 50 meV left. The size correction (after Kumagai and Oba) uses a static permittivity of 9.7.", "VASP then ran HSE06 on one of the defect's structures and on the perfect cell, with the atoms held. Those are the states that were stable in r²SCAN or might become so, and the hybrid hasn't tested any other charge. The valence-band top is the perfect cell's highest level, moved by r²SCAN's step from its k-point to the true top, and the gap of 1.9 eV is HSE06's by our DFT code.", "An electron that might trap itself beside it wasn't sought. Only the nearest neighbours are listed, so longer bonds may be left out.", "The remaining notes are on the crystal's structure and ground state.", "The gap in r²SCAN+rVV10 is typically 20 to 30% too narrow, by our tests."], "structure": {"cell": {"a": 5.895, "c": 11.604}, "sites": [["Cd", "4a", 0, 0, 0], ["Zn", "4b", 0, 0, 0.5], ["Se", "8d", 0.278, 0.25, 0.125]], "relaxed_in": "r²SCAN+rVV10", "starting_structure": "a calculated one from the Alexandria database"}, "values": {"host_band_gap_eV": 1.9, "stable_charges": [0], "transition_levels": []}, "ground_state": {"method": "r²SCAN+rVV10", "program": "our DFT code", "energy_above_hull_meV_per_atom": 4, "magnetic_order": "none"}, "notes_on_the_results": {"notes": ["The defect is neutral at every Fermi level, with no level found in the gap. No positive state was found to be stable in the gap. No negative state was found to be stable in the gap.", "Counting from the valence-band top, the study from r²SCAN+rVV10's energies, in the same gap, has no level in the gap.", "At a charge of 0, it has 4 Se at 2.49 Å, where Cd had 4 Se at 2.64 Å."]}, "run_times": {"this_property": ["Our DFT code, r²SCAN single point, 2 runs (8 atoms): 6 s (75 k-points) and 8 s (200 k-points) on 4 vCPUs (AMD EPYC).", "Our DFT code, r²SCAN single point with band energies, 3 runs (8 atoms): from 6 s (75 k-points, bands at 3 k-points) to 10 s (5×5×5 k-mesh, bands at 4 k-points) on 4 vCPUs (AMD EPYC), summing to 26 s.", "Our DFT code, HSE06 single point (8 atoms, 75 k-points): 26 s on 16 vCPUs (AMD EPYC).", "Our DFT code, r²SCAN DFPT Γ-point phonons, permittivity and Born charges with their ground state (8 atoms, 147 k-points, further k-points of its own for the field's response): 54 s on 16 vCPUs (AMD EPYC).", "pydefect, finite-size charge corrections, 13 runs: 2 s each on 4 vCPUs (AMD EPYC), summing to 26 s.", "Its runs, timed or not, include those on the perfect crystal, and the semilocal search for the defect's structures."]}}